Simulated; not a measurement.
{"material": "amorphous SiO₂/largely crystalline HfO₂ with an oxide layer of 50% Be and 50% Zr", "family": "dipole layers between amorphous silica and largely crystalline hafnia", "design": {"dopant": "Zr", "codopant": "Be", "share": 50}, "added_cations_1e14_per_cm2": {"Be": 3.63, "Zr": 3.63}, "method": "Learned potentials made this structure. NEP89 quenched the two films, and PET-MAD relaxed them, and then, with every mass set to 25 u, melted the middle of the stack at 5000 K, held it at 3200 K for 4.5 ps, cooled it to 1400 K in 9 ps and then to 100 K, and relaxed it. r²SCAN at 500 eV (PAW, Γ point, dipole correction) then relaxed it for up to 12 steps, towards 0.12 eV/Å. Atoms tagged 0 stayed where the potentials put them, and those tagged 2 moved as one body. The undoped stacks' and crystalline oxides' values were calculated beforehand in the DFT code, with the same PAW files. A threshold shift is the vacuum step of a blank, which is the same stack with a layer of HfO₂, less this stack's.", "check_against_measurements": "This method missed its check: for six elements, differences between mean shifts were 0.32 V off, where 0.25 was allowed and predicting no change gives 0.44. That supports a large change's direction, and not its size. The other quantities are unchecked. No measured shift was compared for Be. No measured shift was compared for Zr.", "limits": "There is no silicon channel, gate metal or fixed charge, and the layer was put at the interface by hand. The potentials have no explicit long-range electrostatics. PET-MAD's energies favour large dipoles more than r²SCAN's do, so it probably exaggerates differences between layers. The slab's free faces can set its gap. The melt's height is fixed by an assumed volume for each oxide, which the added thickness mostly repeats.", "note": "This is one small glass. Its step scatters from glass to glass by 0.6 to 1.2 V, depending on the layer, so only the mean of many is a prediction. A state's shares are as the DFT code divides it among the atoms, and another division would give other shares.", "zero_of_the_shifts": "The blank only adds HfO₂ to HfO₂, which should shift nothing, yet its vacuum step lies 0.26 ± 0.05 V from that of the stack with no layer, for an unknown cause. So the zero of these shifts is unsure by about that much, and those from the blank were mostly more negative than the measured ones.", "threshold_shift_of_all_cells_V": {"mean": 0.034, "standard_error": 0.067, "cells": 128, "mean_from_the_stack_with_no_layer": 0.299}, "r2SCAN": {"vacuum_step_hafnia_less_silica_eV": -1.253, "slab_gap_eV": 4.069, "highest_filled_state_shares": {"Si": 0.0, "O": 0.95, "Hf": 0.05, "Zr": 0.0, "Be": 0.0}, "lowest_empty_state_shares": {"Si": 0.01, "O": 0.42, "Hf": 0.45, "Zr": 0.11, "Be": 0.0}, "threshold_shift_V": -1.148, "largest_force_left_eV_per_angstrom": 0.108, "dopants": {"Be": {"effective_coordination_number": 3.44, "oxygen_bond_angstrom": 1.609, "share_of_its_oxygens_on_Si": 0.31, "share_of_its_oxygens_on_Hf": 0.62}, "Zr": {"effective_coordination_number": 4.46, "oxygen_bond_angstrom": 2.03, "share_of_its_oxygens_on_Si": 0.65, "share_of_its_oxygens_on_Hf": 0.35}}, "Si_O_Si_bridges": 40, "oxygens_on_one_Si": 16, "O_O_bonds": 0}, "structure_from_the_learned_potentials": {"cell_angstrom": [10.5, 10.5, 28.0], "elements": "Si O O O O O Si Si Si O O Si O O O O Si O Si O O Si Si O O O Si O O Si O O Si Si O Si O Si O O Si Si Si O O O O O Si O O O O O O O O O Si O O O Si O Si O Si O O O Si O Hf Hf Hf O O O O O O O O O O O O Hf Hf Hf O O Hf Hf Hf O Hf Hf O Hf Hf O O O O O Hf O O O Hf Hf O Hf O O O Hf O Hf O O O O O O O O Hf O O O O O O Hf Hf Hf O Hf O O O O O O O Zr Be O Be O Be O O O O O O O Zr Zr Be Zr", "tags": "11100010111010010101100000010100011110001100100101010010101101101001010122221122211221111112112221212121112211112111221221111222221221212221112211111111111111111111", "positions_angstrom": [[9.178, 4.196, 11.059], [8.983, 5.028, 9.675], [3.706, 1.501, 10.633], [1.648, 9.165, 5.462], [3.771, 7.743, 5.084], [7.476, 1.032, 5.725], [0.293, 1.852, 14.143], [8.667, 5.42, 8.139], [8.084, 2.37, 15.088], [0.673, 1.407, 12.516], [5.17, 5.455, 12.482], [5.131, 8.196, 5.871], [9.061, 0.097, 12.054], [7.151, 5.95, 8.019], [3.136, 3.356, 7.028], [4.889, 7.97, 12.059], [9.757, 3.975, 6.116], [9.176, 2.547, 10.91], [4.71, 3.02, 7.0], [5.338, 3.387, 11.145], [1.804, 4.372, 9.252], [0.182, 9.459, 6.078], [2.316, 7.725, 5.781], [6.136, 0.165, 7.748], [9.752, 8.157, 5.741], [8.655, 4.036, 7.305], [6.038, 0.501, 6.188], [2.79, 9.292, 11.289], [9.465, 2.635, 5.311], [1.65, 4.916, 10.82], [4.958, 1.707, 6.062], [1.26, 6.576, 5.362], [10.224, 6.617, 5.926], [4.212, 8.562, 10.774], [1.559, 2.8, 14.437], [5.07, 2.224, 10.07], [8.664, 6.264, 14.237], [5.891, 5.716, 7.03], [1.317, 1.88, 8.329], [0.708, 3.971, 6.833], [6.338, 10.343, 9.344], [4.363, 4.092, 12.214], [0.189, 0.71, 8.488], [9.818, 6.382, 7.498], [8.396, 8.153, 12.293], [0.458, 9.828, 7.654], [9.933, 0.17, 5.362], [6.364, 1.267, 10.097], [9.016, 1.282, 6.079], [2.856, 4.202, 11.66], [6.062, 6.858, 5.856], [0.124, 0.476, 10.078], [9.345, 1.273, 7.699], [4.539, 5.926, 7.921], [3.661, 7.435, 9.764], [2.402, 7.455, 7.391], [8.063, 4.652, 12.117], [9.585, 5.311, 5.188], [9.946, 1.212, 11.358], [1.714, 6.485, 11.264], [4.741, 8.423, 7.442], [6.584, 10.13, 12.477], [9.042, 7.799, 13.726], [5.104, 2.772, 8.544], [7.823, 9.601, 11.695], [5.697, 9.625, 5.365], [1.774, 3.389, 7.898], [0.242, 4.424, 11.467], [5.662, 4.224, 6.43], [0.644, 5.029, 16.91], [3.788, 7.325, 8.198], [7.598, 9.535, 10.047], [4.368, 4.539, 22.476], [7.868, 9.792, 22.494], [6.118, 1.875, 21.379], [7.868, 0.76, 21.102], [6.359, 8.456, 17.295], [8.658, 8.698, 14.998], [6.12, 8.497, 22.863], [4.369, 3.286, 20.891], [7.872, 8.541, 20.908], [5.719, 9.618, 15.008], [7.118, 3.662, 14.9], [6.116, 5.686, 22.908], [6.115, 0.441, 22.915], [8.726, 2.404, 16.627], [7.178, 0.679, 17.682], [2.43, 6.193, 17.417], [4.792, 8.018, 18.365], [7.932, 5.966, 18.785], [6.275, 7.048, 19.353], [4.368, 0.759, 21.094], [10.026, 6.374, 15.975], [0.688, 3.622, 18.708], [4.368, 9.793, 22.491], [0.868, 0.76, 21.094], [0.868, 4.541, 22.481], [7.82, 2.682, 18.564], [4.37, 8.539, 20.907], [3.729, 9.582, 15.012], [7.867, 4.539, 22.479], [4.285, 3.318, 13.661], [2.618, 0.443, 22.912], [5.943, 2.006, 19.271], [0.838, 7.584, 16.884], [4.39, 5.935, 18.087], [2.62, 7.129, 21.388], [9.615, 3.247, 22.854], [1.251, 2.328, 17.276], [4.129, 2.884, 17.208], [4.458, 3.988, 18.85], [0.5, 8.536, 18.676], [9.621, 8.5, 22.864], [7.368, 9.692, 16.237], [9.71, 1.859, 19.091], [9.358, 2.612, 14.059], [7.869, 6.015, 21.096], [9.617, 1.878, 21.383], [5.619, 6.541, 14.573], [9.62, 7.13, 21.389], [2.62, 5.688, 22.909], [1.411, 10.325, 18.128], [9.487, 9.575, 17.63], [9.628, 7.144, 19.283], [2.738, 2.251, 19.362], [2.619, 3.248, 22.846], [0.864, 3.287, 20.897], [9.619, 0.442, 22.916], [2.618, 1.876, 21.377], [7.868, 3.287, 20.894], [2.156, 9.686, 13.698], [9.618, 5.688, 22.909], [0.87, 6.012, 21.095], [4.566, 10.254, 18.318], [0.869, 8.538, 20.907], [10.264, 0.862, 17.235], [0.868, 9.794, 22.49], [6.119, 7.13, 21.387], [6.117, 3.245, 22.848], [3.011, 1.016, 17.868], [8.414, 6.34, 16.938], [6.587, 4.353, 18.519], [4.37, 6.012, 21.09], [2.618, 8.5, 22.861], [2.397, 4.709, 18.826], [3.327, 7.228, 13.938], [5.014, 9.586, 9.858], [3.251, 3.246, 15.346], [5.863, 0.648, 18.467], [0.177, 7.563, 13.778], [4.163, 6.616, 15.268], [3.739, 7.86, 16.415], [6.053, 0.149, 13.789], [9.23, 4.327, 18.799], [0.088, 0.708, 15.254], [7.299, 0.979, 14.833], [3.252, 0.794, 15.865], [2.454, 7.604, 18.982], [3.262, 5.244, 15.706], [4.375, 0.471, 13.423], [1.904, 7.841, 12.744], [6.955, 5.212, 13.717], [4.813, 6.881, 13.148], [2.882, 0.616, 12.227]]}, "structure_after_r2SCAN": {"cell_angstrom": [10.5, 10.5, 28.0], "elements": "Si O O O O O Si Si Si O O Si O O O O Si O Si O O Si Si O O O Si O O Si O O Si Si O Si O Si O O Si Si Si O O O O O Si O O O O O O O O O Si O O O Si O Si O Si O O O Si O Hf Hf Hf O O O O O O O O O O O O Hf Hf Hf O O Hf Hf Hf O Hf Hf O Hf Hf O O O O O Hf O O O Hf Hf O Hf O O O Hf O Hf O O O O O O O O Hf O O O O O O Hf Hf Hf O Hf O O O O O O O Zr Be O Be O Be O O O O O O O Zr Zr Be Zr", "tags": "11100010111010010101100000010100011110001100100101010010101101101001010122221122211221111112112221212121112211112111221221111222221221212221112211111111111111111111", "positions_angstrom": [[9.126, 4.228, 11.035], [8.996, 5.084, 9.668], [3.598, 1.565, 10.51], [1.648, 9.165, 5.462], [3.771, 7.743, 5.084], [7.476, 1.032, 5.725], [0.209, 2.092, 13.99], [8.667, 5.42, 8.139], [7.99, 2.561, 14.902], [0.614, 1.538, 12.415], [5.103, 5.611, 12.248], [5.131, 8.196, 5.871], [9.002, 0.183, 12.01], [7.151, 5.95, 8.019], [3.136, 3.356, 7.028], [4.826, 8.158, 12.058], [9.757, 3.975, 6.116], [9.115, 2.59, 10.79], [4.71, 3.02, 7.0], [5.262, 3.405, 11.146], [1.745, 4.38, 9.226], [0.182, 9.459, 6.078], [2.316, 7.725, 5.781], [6.136, 0.165, 7.748], [9.752, 8.157, 5.741], [8.655, 4.036, 7.305], [6.038, 0.501, 6.188], [2.682, 9.327, 11.144], [9.465, 2.635, 5.311], [1.549, 4.965, 10.765], [4.958, 1.707, 6.062], [1.26, 6.576, 5.362], [10.224, 6.617, 5.926], [4.147, 8.633, 10.73], [1.423, 3.098, 14.255], [5.013, 2.251, 10.064], [8.482, 6.418, 14.111], [5.891, 5.716, 7.03], [1.317, 1.88, 8.329], [0.708, 3.971, 6.833], [6.286, 10.39, 9.335], [4.291, 4.228, 12.128], [0.189, 0.71, 8.488], [9.818, 6.382, 7.498], [8.356, 8.228, 12.127], [0.458, 9.828, 7.654], [9.933, 0.17, 5.362], [6.305, 1.296, 10.119], [9.016, 1.282, 6.079], [2.785, 4.314, 11.599], [6.062, 6.858, 5.856], [0.11, 0.487, 10.075], [9.345, 1.273, 7.699], [4.539, 5.926, 7.921], [3.687, 7.426, 9.77], [2.402, 7.455, 7.391], [7.979, 4.68, 12.05], [9.585, 5.311, 5.188], [9.883, 1.282, 11.292], [1.532, 6.554, 11.105], [4.741, 8.423, 7.442], [6.534, 10.207, 12.41], [8.918, 7.922, 13.598], [5.104, 2.772, 8.544], [7.768, 9.69, 11.621], [5.697, 9.625, 5.365], [1.774, 3.389, 7.898], [0.187, 4.422, 11.474], [5.662, 4.224, 6.43], [0.538, 5.244, 16.763], [3.788, 7.325, 8.198], [7.561, 9.593, 9.982], [4.227, 4.829, 22.265], [7.727, 10.082, 22.283], [5.976, 2.165, 21.168], [7.727, 1.05, 20.891], [6.284, 8.678, 17.112], [8.538, 8.898, 14.797], [5.978, 8.788, 22.653], [4.228, 3.576, 20.68], [7.73, 8.831, 20.698], [5.608, 9.872, 14.914], [7.006, 3.838, 14.778], [5.974, 5.977, 22.698], [5.973, 0.731, 22.704], [8.653, 2.616, 16.427], [7.068, 0.945, 17.5], [2.297, 6.436, 17.262], [4.695, 8.259, 18.142], [7.818, 6.232, 18.572], [6.141, 7.294, 19.151], [4.227, 1.049, 20.883], [9.943, 6.563, 15.776], [0.59, 3.869, 18.515], [4.226, 10.084, 22.28], [0.726, 1.05, 20.884], [0.726, 4.831, 22.271], [7.704, 2.947, 18.359], [4.229, 8.829, 20.697], [3.635, 9.859, 14.884], [7.725, 4.829, 22.269], [4.25, 3.573, 13.628], [2.476, 0.734, 22.701], [5.799, 2.284, 19.06], [0.705, 7.804, 16.7], [4.276, 6.205, 17.882], [2.478, 7.419, 21.178], [9.473, 3.537, 22.644], [1.165, 2.593, 17.052], [4.005, 3.112, 17.066], [4.37, 4.272, 18.654], [0.371, 8.794, 18.462], [9.48, 8.79, 22.654], [7.325, 9.919, 16.103], [9.602, 2.128, 18.883], [9.254, 2.801, 13.864], [7.727, 6.305, 20.885], [9.476, 2.168, 21.172], [5.45, 6.655, 14.43], [9.478, 7.42, 21.179], [2.478, 5.978, 22.698], [1.294, 10.574, 17.934], [9.346, 9.84, 17.382], [9.49, 7.431, 19.079], [2.531, 2.501, 19.165], [2.478, 3.538, 22.636], [0.722, 3.577, 20.687], [9.478, 0.733, 22.705], [2.477, 2.166, 21.167], [7.726, 3.578, 20.683], [2.079, 9.736, 13.564], [9.476, 5.978, 22.699], [0.728, 6.302, 20.884], [4.464, 10.511, 18.089], [0.727, 8.828, 20.697], [10.179, 1.125, 17.048], [0.727, 10.084, 22.279], [5.977, 7.42, 21.177], [5.975, 3.536, 22.638], [2.902, 1.272, 17.699], [8.334, 6.611, 16.744], [6.47, 4.616, 18.291], [4.228, 6.302, 20.88], [2.477, 8.79, 22.651], [2.298, 4.965, 18.664], [3.133, 7.123, 13.688], [4.936, 9.656, 9.807], [3.102, 3.468, 15.228], [5.742, 0.932, 18.247], [0.051, 7.615, 13.729], [4.0, 6.766, 15.092], [3.61, 8.089, 16.172], [6.002, 0.313, 13.676], [9.102, 4.585, 18.592], [0.035, 0.933, 15.084], [7.221, 1.168, 14.649], [3.11, 1.068, 15.679], [2.312, 7.869, 18.795], [3.122, 5.446, 15.61], [4.253, 0.642, 13.23], [1.753, 7.893, 12.605], [6.812, 5.357, 13.575], [4.666, 6.964, 13.007], [2.733, 0.662, 12.06]]}, "run_times": ["melt and quench of 2 cells with the learned potential PET-MAD, 64 runs (164 atoms): 2,131 to 5,766 s each on 4 vCPUs (AMD EPYC, Intel Xeon).", "r²SCAN relaxation, 128 runs (164 atoms): 101 to 643 s each on 16 vCPUs (AMD EPYC, Intel Xeon).", "HSE06 single point, 4 runs (164 atoms): 531 to 794 s each on 16 vCPUs (AMD EPYC, Intel Xeon)."]}